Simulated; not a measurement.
{"formula": "DyRu3B2", "space_group": "P6/mmm", "property": "relaxed structure and formation energy", "method": {"name": "r²SCAN", "program": "our DFT code", "known_error": "On compounds of trivalent lanthanides with 4f in the core in our tests, it missed measured volumes by 1.5% and five formation enthalpies by 0.1 eV per atom on average. Its competing phases and elements may have used one too. Put on one zero, their energies agreed within 0.13 meV per atom in nine of ten, but about one magnetic run in fifty ended in another state."}, "notes": ["A learned potential took the relaxation's first steps, and DFT finished it. No distortion of lower symmetry was looked for, except any that an order of spins or orbitals brings, so the crystal may be unstable against one.", "The hull is built from a list of measured and predicted phases of these elements, in the same method. Most of those were relaxed by a learned potential and then loosely by DFT, which in a few left the potential's cell as it was.", "The states at the Fermi level are averaged over about 0.1 eV.", "The formation energy is relative to hcp Dy (taken without spin, though weak 5d moments would lower it by about 20 meV per atom), hcp Ru and α-rhombohedral B.", "Our list of phases has no other structure of this formula, so none was compared.", "Dy is calculated as trivalent, with its 4f electrons held in the core, so their moment and levels are left out. Its PAW file is pslibrary's, regenerated with an added f projector that was set by agreement with VASP.", "Holding 4f in the core leaves false steps in formation energy from one lanthanide to the next. The energy above the hull mostly cancels these steps. A frozen 4f shell overstates the lanthanides' contraction. In our r²SCAN tests against measured cells, insulators' volumes were typically 2% too large with Pr or Nd and 1 to 2% too small with Dy to Tm, against 0.5% too large with Y, La or Lu."], "structure": {"cell": {"a": 5.469, "c": 3.016}, "sites": [["Dy", "1a", 0, 0, 0], ["Ru", "3g", 0.5, 0, 0.5], ["B", "2c", "1/3", "2/3", 0]], "relaxed_in": "r²SCAN", "before_relaxation": {"source": "a measured one from the Crystallography Open Database", "space_group": "P6/mmm", "cell": {"a": 5.485, "c": 3.011}, "sites": [["Dy", "1a", 0, 0, 0], ["Ru", "3g", 0.5, 0, 0.5], ["B", "2c", "1/3", "2/3", 0]]}}, "values": {"formation_energy_eV_per_atom": -0.524, "energy_above_hull_meV_per_atom": 0, "band_gap_eV": 0.0, "states_at_fermi_level_per_eV_per_atom": 0.59, "unenhanced_sommerfeld_coefficient_mJ_per_K2_per_mol_of_atoms": 1.4, "density_g_per_cm3": 10.36, "volume_Å3_per_atom": 13.02, "magnetic_order_without_4f_moments": "none", "dimensions_of_bonding": 3, "is_polar": false, "nearest_neighbours_Å": {"Ru–B": 2.18, "Dy–Dy": 3.02}, "neighbours": {"Dy": "2 Dy at 3.02 Å, 12 Ru at 3.12 Å and 6 B at 3.16 Å", "Ru": "4 B at 2.18 Å, 6 Ru (4 at 2.73 and 2 at 3.02 Å) and 4 Dy at 3.12 Å", "B": "6 Ru at 2.18 Å and 3 Dy at 3.16 Å"}, "lowest_mixture_of_other_formulas": [{"formula": "DyRu2B2", "space_group": "Fddd", "share_of_atoms": 0.833, "formation_energy_eV_per_atom": -0.627, "structure_is_by_analogy": true}, {"formula": "Ru", "share_of_atoms": 0.167}], "energy_above_that_mixture_meV_per_atom": -2}, "measured": ["Measured at an unlisted temperature: a = 5.485 Å and c = 3.011 Å (Ku et al., Solid State Communications, 1980; COD 1510662). The relaxed volume is 0.4% smaller.", "Measured: volume 13.08 Å³/atom (diffraction)."], "notes_on_the_results": {"notes": ["The relaxed crystal is itself among the listed phases, one from the Materials Project, and the Materials Project or the COD lists a sample in its space group.", "No lower state came from starting with parallel or opposed spins."]}, "run_times": {"relaxation_and_ground_state": ["Our DFT code, r²SCAN single point, 9 runs: from 6 s (6 atoms, 588 k-points, light settings) to 19 s (12 atoms, 294 k-points, spin-polarised, light settings) on 4 vCPUs (AMD EPYC), summing to 84 s.", "Our DFT code, r²SCAN single point, 3 runs (12 atoms, spin-polarised, light settings): from 8 s (294 k-points) to 17 s (288 k-points) on 16 vCPUs (AMD EPYC), summing to 37 s.", "Our DFT code, r²SCAN relaxation, 2 runs (6 atoms, 4 steps): 10 s (588 k-points) and 18 s (1,296 k-points) on 4 vCPUs (AMD EPYC).", "Our DFT code, r²SCAN single point with band energies (6 atoms, 637 k-points, bands at 228 k-points): 10 s on 4 vCPUs (AMD EPYC).", "Together these used 18 vCPU-minutes."]}}